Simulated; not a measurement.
{"formula": "BaPdZrS3", "space_group": "P2_1/m", "property": "relaxed structure and formation energy", "method": {"name": "r²SCAN", "program": "dft", "known_error": "On compounds other than oxides and halides in our tests, it missed measured formation enthalpies by 0.06 eV per atom and volumes by 1.6% on average. Its competing phases and elements may have used any of our builds. Put on one zero, their energies agreed within 0.13 meV per atom in nine of ten, but about one magnetic run in fifty ended in another state."}, "notes": ["A learned potential took the relaxation's first steps, and DFT finished it. No distortion of lower symmetry was looked for, except any that an order of spins or orbitals brings, so the crystal may be unstable against one.", "The hull is built from a list of measured and predicted phases of these elements, in the same method. Most of those were relaxed by a learned potential and then loosely by DFT, which in a few left the potential's cell as it was.", "In our tests the cohesive energies of 22 transition metals missed by 0.4 eV per atom on average, and a compound carries its elements' errors in proportion.", "A label such as S1 counts that element's sites, in the structure's order.", "Our list of phases has no other structure of this formula, so none was compared."], "caution": "Some of these results are doubtful; see the notes after them.", "structure": {"cell": {"a": 7.917, "b": 3.886, "c": 9.248, "beta": 109.28}, "sites": [["Ba", "2e", 0.2393, 0.25, 0.2761], ["Pd", "2e", 0.0833, 0.25, 0.6148], ["Zr", "2e", 0.7003, 0.25, 0.1702], ["S", "2e", 0.1004, 0.25, 0.8752], ["S", "2e", 0.5438, 0.25, 0.8654], ["S", "2e", 0.7356, 0.25, 0.4491]], "relaxed_in": "r²SCAN", "before_relaxation": {"source": "a calculated one from the Alexandria database", "space_group": "P2_1/m", "cell": {"a": 8.033, "b": 3.911, "c": 9.188, "beta": 108.17}, "sites": [["Ba", "2e", 0.2257, 0.25, 0.2649], ["Pd", "2e", 0.108, 0.25, 0.6053], ["Zr", "2e", 0.6933, 0.25, 0.1699], ["S", "2e", 0.1051, 0.25, 0.87], ["S", "2e", 0.5469, 0.25, 0.8645], ["S", "2e", 0.7333, 0.25, 0.4522]]}}, "values": {"formation_energy_eV_per_atom": -1.75, "energy_above_hull_meV_per_atom": 36, "cohesive_energy_eV_per_atom": 5.2, "band_gap_eV": 0.0, "states_at_fermi_level_per_eV_per_atom": 0.04, "unenhanced_sommerfeld_coefficient_mJ_per_K2_per_mol_of_atoms": 0.09, "density_g_per_cm3": 5.33, "volume_Å3_per_atom": 22.38, "magnetic_order": "none", "dimensions_of_bonding": 3, "is_polar": false, "nearest_neighbours_Å": {"Pd–S": 2.37, "Zr–S": 2.5, "Ba–S": 3.15}, "neighbours": {"Ba": "8 S at 3.15 to 3.72 Å and 3 Pd (2 at 3.61 and 1 at 3.73 Å)", "Pd": "4 S (1 at 2.37, 2 at 2.60 and 1 at 2.67 Å), 2 Pd at 2.86 Å and 2 Zr at 2.90 Å [PdS₄ tetrahedron, uneven bonds, angles 97 to 114°]", "Zr": "6 S (1 at 2.50, 2 at 2.62 and 3 at 2.68 Å) and 2 Pd at 2.90 Å [ZrS₆ octahedron, angles 79 to 107°]", "S1": "1 Pd at 2.37 Å, 2 Zr at 2.62 Å and 3 Ba (2 at 3.24 and 1 at 3.50 Å)", "S2": "3 Zr at 2.68 Å and 2 Ba at 3.15 Å", "S3": "1 Zr at 2.50 Å, 3 Pd (2 at 2.60 and 1 at 2.67 Å) and 3 Ba (2 at 3.15 and 1 at 3.72 Å)"}, "shortest_distances_of_other_pairs_Å": {"Ba–Ba": 3.89, "Zr–Zr": 3.89}, "lowest_mixture_of_other_formulas": [{"formula": "BaZrS3", "space_group": "Pnma", "share_of_atoms": 0.655, "formation_energy_eV_per_atom": -2.139, "structure_is_from": "the Materials Project"}, {"formula": "Ba3Zr2S7", "space_group": "P4_2/mnm", "share_of_atoms": 0.143, "formation_energy_eV_per_atom": -2.194, "structure_is_from": "the Materials Project"}, {"formula": "ZrPd8", "space_group": "I4/mmm", "share_of_atoms": 0.107, "formation_energy_eV_per_atom": -0.439, "structure_is_by_analogy": true}, {"formula": "Pd3S", "space_group": "Cmcm", "share_of_atoms": 0.095, "formation_energy_eV_per_atom": -0.27, "structure_is_from": "the Materials Project"}], "energy_above_that_mixture_meV_per_atom": 36}, "notes_on_the_results": {"notes": ["The states at the Fermi level are averaged over about 0.1 eV. Its bands overlap so little that this average may be what gives it most of them, so they and the Sommerfeld coefficient are only rough.", "Through its 8 S, Ba shares faces with 2 Ba and 1 Zr, edges with 4 Ba, 3 Pd and 3 Zr, and corners with 6 Pd and 6 Zr. Through its 4 S, Pd shares edges with 3 Ba, 2 Pd and 2 Zr, and corners with 6 Ba, 2 Pd (Pd–S–Pd 97°) and 1 Zr. Through its 6 S, Zr shares a face with 1 Ba, edges with 3 Ba, 2 Pd and 4 Zr, and corners with 6 Ba and 1 Pd.", "The formation energy is relative to bcc Ba, fcc Pd (ferromagnetic in r²SCAN, unlike the real metal; the moments lower that metal by about 10 meV per Pd atom), ω-Zr (lower in r²SCAN than its usual form) and orthorhombic S₈.", "No lower state came from starting with parallel spins.", "It has no gap, as the valence and conduction bands overlap, by at least 0.03 eV.", "Its bands, in r²SCAN, touch or overlap only slightly, and that functional can close a real gap."]}, "run_times": {"relaxation_and_ground_state": ["The learned potential PET-MAD, first guess at the structure, which DFT may not use (12 atoms): 12 s on 4 vCPUs (AMD EPYC).", "r²SCAN single point, 2 runs (12 atoms): 13 s (36 k-points, spin-polarised) and 13 s (120 k-points, light settings) on 4 vCPUs (AMD EPYC).", "r²SCAN single point, 3 runs (12 atoms): from 8 s (120 k-points, spin-polarised, light settings) to 13 s (320 k-points) on 16 vCPUs (AMD EPYC), summing to 31 s.", "r²SCAN relaxation (12 atoms, 144 k-points, 8 steps): 17 s on 16 vCPUs (AMD EPYC).", "r²SCAN single point with band energies, 2 runs (12 atoms, 180 k-points): 8 s (bands at 10 k-points) and 16 s (bands at 252 k-points) on 16 vCPUs.", "Together these used 22 vCPU-minutes."]}}